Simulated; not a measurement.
{"formula": "NiPd6In5", "space_group": "Immm", "property": "Bader charges", "method": {"name": "r²SCAN, with Bader's analysis of the density", "program": "our DFT code", "known_error": "In our tests on over 100 crystals, our DFT code's and VASP's mean charges of an element differed by 0.01 e in the median, and by about 0.3 e at most, in perchlorates, where our DFT code's match a calculation with all the electrons."}, "notes": ["A Bader charge is not an oxidation state: in a salt it's usually smaller, and in an alloy it also counts how the atoms share the space.", "Our own script averages the atoms' charges, and gives any maximum of the density on a bond between two like atoms of a non-metal or metalloid to those atoms.", "Electrons between the atoms, as in an electride, count as an atom's unless the density has a maximum there.", "The remaining notes are on the crystal's structure and ground state.", "r²SCAN can give a metal moments that are too large, or that the real one lacks, and can choose the wrong order."], "values": {"mean_charges_e": {"Ni": 0.19, "Pd": -0.57, "In": 0.65}, "mean_basin_volumes_Å3": {"Ni": 12.9, "Pd": 18.0, "In": 15.8}}, "structure": {"cell": {"a": 4.515, "b": 6.523, "c": 13.593}, "sites": [["Ni", "2a", 0, 0, 0], ["Pd", "4h", 0, 0.251, 0.5], ["Pd", "8l", 0, 0.2453, 0.1632], ["In", "2d", 0.5, 0, 0.5], ["In", "4i", 0, 0, 0.332], ["In", "4j", 0.5, 0, 0.1601]], "relaxed_in": "r²SCAN", "starting_structure": "a calculated one from the Alexandria database"}, "ground_state": {"method": "r²SCAN", "program": "our DFT code", "energy_above_hull_meV_per_atom": 67, "magnetic_order": "antiferromagnetic"}, "run_times": {"this_property": ["Our DFT code, r²SCAN single point with Bader charges (24 atoms, 240 k-points, spin-polarised): 94 s on 16 vCPUs (AMD EPYC)."]}}